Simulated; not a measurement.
{"reaction": "HfF → Hf + F", "what": "Loss of F from hafnium monofluoride as a radical, in the gas", "about": "Each species is calculated as one uncharged molecule in vacuum, in its lowest form found, whatever its form in a real solid, liquid or vapour. Molecules are chosen to fill series, and some have never been made.", "series": ["Loss of F from MF as a radical, in the gas", "Loss of X from HfX as a radical, in the gas", "Loss of F from HfFₙ as a radical, in the gas"], "method": {"program": "The DFT code, in Gaussian basis sets, with all electrons and scalar relativity (X2C).", "structures": "Shapes, conformers and spins were searched with the learned potential OrbMol-v2. The lowest few of each spin were then relaxed in PBE0-D3(BJ), which also gave the harmonic vibrations. That used x2c-TZVPPall on C and H, and the energies' basis on other atoms.", "energies": "Single points on those structures, each with a search for lower electronic states, in x2c-TZVPPall (quadruple zeta from K on) with added diffuse functions, and with no counterpoise correction. Open shells are unrestricted, and so is a singlet where that lowers it. Each species has the spin that is lowest in ωB97M-V, which is the main method. ωB97M(2) is a double hybrid. Its second-order term can fail badly for a partly filled d shell, above all in the first row.", "CCSD(T)": "On restricted Hartree–Fock orbitals, in x2c-TZVPPall, plus MP2's change on going to x2c-QZVPPall with added diffuse functions. Hf to Hg instead have cc-pwCVTZ-PP and cc-pwCVQZ-PP, with core potentials. The valence is correlated, with any shells just under it, and the rest is frozen. It isn't extrapolated to a complete basis.", "thermal_terms": "An ideal gas at 1 bar, of rigid rotors with PBE0-D3(BJ)'s unscaled harmonic vibrations. The entropy of modes under about 100 cm⁻¹ is damped by Grimme's formula. Only one conformer counts, so entropies and free energies of floppy molecules are rough. All the methods share these terms, and the spin–orbit shift.", "charges_and_bond_orders": "Intrinsic charges and spin populations come from the DFT code's own form of intrinsic atomic orbitals, and bond orders are Wiberg–Mayer indices in similar orbitals.", "spin_orbit_coupling": "Only degenerate radicals' first-order lowering is counted, from their PBE0 orbitals, or for a free atom from the DFT code's built-in PBE atom."}, "check_against_measurements": "This reaction counts as unchecked, as the check had too few cases like it. On 30 measured transition metals' bond enthalpies (nearly all to F, Cl or methyl, and none of them to Zr or Hf), ωB97M-V is off by a mean of 18 kJ/mol (4.8%), and passes the marks that were set beforehand.", "check_of_the_search": "Of 139 random reactions that were searched again, with 2.5 times the effort and other random starts, 0 of 263 species and 2 of 32 saddles came out over 4 kJ/mol lower. The largest fall in a barrier was 41 kJ/mol (13%). The reaction enthalpies moved by a mean of 0.1 kJ/mol (0.04%). That leaves out 1 whose repeat hadn't ended.", "doubts": ["HfF has a degenerate ground state, whose spin–orbit lowering (about 17 kJ/mol to first order) is treated only roughly, and may be missed in part or wholly. Every method shares that error.", "Hf has a degenerate ground state, whose spin–orbit lowering (about 37 kJ/mol to first order) is treated only roughly, and may be missed in part or wholly. Every method shares that error.", "Some of these results are doubtful; see the notes after them."], "products_less_reactants": {"enthalpy_at_298_K_kJ_per_mol": {"ωB97M-V": 646.2, "PBE0-D3(BJ)": 636.1, "r²SCAN-D4": 650.3, "ωB97M(2)": 650.8, "CCSD(T)": 658.3}, "agreement": "The 5 values agree on its sign. They span 22 kJ/mol, or 3% of ωB97M-V's.", "its_parts_kJ_per_mol": {"ωB97M-V electronic energy": 667.4, "spin–orbit shift": -20.9, "PBE0-D3(BJ) zero-point energy": -4.1, "heating to 298 K": 3.7}, "PBE0-D3(BJ)_entropy_at_298_K_J_per_mol_K": 101, "ωB97M-V_Gibbs_energy_at_1_bar_kJ_per_mol": {"298 K": 616, "500 K": 595, "700 K": 574}, "D3(BJ)_dispersion's_part_of_PBE0's_value_kJ_per_mol": 1.3}, "the_broken_bond_in_PBE0-D3(BJ)": {"ligand": "F", "distances_Å": {"Hf–F": 1.85}, "bond_order": 1.03, "relaxed_force_constant_N_per_m": 472, "ligand's_intrinsic_charge_e": -0.44, "ligand's_Bader_charge_e": -0.72, "electronic_energy_to_part_the_unrelaxed_fragments_kJ_per_mol": 656, "their_relaxation_afterwards_kJ_per_mol": {"the rest": 0, "the ligand": 0}}, "ceilings_on_the_rate": {"method": "A rough ceiling, as no path was searched: the equilibrium constant, times the rate at which the two products would rejoin if every collision of hard spheres 5 Å across did so, and at most kT/h. A barrier to rejoining, a change of spin or the need to line up makes the real rate lower, perhaps by powers of ten. It's the forward rate alone, in the high-pressure limit, so a small molecule at a reactor's pressure can be far slower, and a surface far faster. The rates aren't checked against measurements, and an error of 10 kJ/mol changes one 8-fold at 300 °C. The methods share their entropies, whose error can be tenfold too, and isn't in the spread.", "200 °C": {"log10_of_the_rate_per_s": {"ωB97M-V": -56.1, "PBE0-D3(BJ)": -55.0, "r²SCAN-D4": -56.5, "ωB97M(2)": -56.6, "CCSD(T)": -57.4}, "spread_across_methods_in_powers_of_ten": 2.4, "in_ωB97M-V": {"set_by": "the products' parting", "ΔH_kJ_per_mol": 648, "log10_of_the_prefactor_of_exp(−ΔH/RT)_per_s": 15.4}}, "300 °C": {"log10_of_the_rate_per_s": {"ωB97M-V": -43.6, "PBE0-D3(BJ)": -42.7, "r²SCAN-D4": -44.0, "ωB97M(2)": -44.0, "CCSD(T)": -44.7}, "spread_across_methods_in_powers_of_ten": 2.0, "in_ωB97M-V": {"set_by": "the products' parting", "ΔH_kJ_per_mol": 649, "log10_of_the_prefactor_of_exp(−ΔH/RT)_per_s": 15.5}}, "400 °C": {"log10_of_the_rate_per_s": {"ωB97M-V": -34.9, "PBE0-D3(BJ)": -34.1, "r²SCAN-D4": -35.2, "ωB97M(2)": -35.2, "CCSD(T)": -35.8}, "spread_across_methods_in_powers_of_ten": 1.7, "in_ωB97M-V": {"set_by": "the products' parting", "ΔH_kJ_per_mol": 649, "log10_of_the_prefactor_of_exp(−ΔH/RT)_per_s": 15.5}}}, "species": [{"species": "HfF", "name": "hafnium monofluoride", "formula": "FHf", "spin": "doublet", "⟨S²⟩_in_ωB97M-V": 0.761, "spins_tried": ["doublet", "quartet"], "starts_relaxed": {"by the learned potential": 18, "by DFT, until clearly higher": 2}, "in_PBE0-D3(BJ)": {"bonds_to_the_centre": [{"ligand": "F", "count": 1, "distances_Å": {"Hf–F": 1.85}, "bond_order": 1.03, "relaxed_force_constant_N_per_m": 472, "ligand's_intrinsic_charge_e": -0.44}], "centre's_charge_e": {"intrinsic": 0.44, "Bader": 0.72}, "centre's_intrinsic_spin_population": 1.02, "dipole_moment_D": 1.62, "highest_filled_level_eV": -4.99, "orbital_gap_eV": 3.07, "zero_point_energy_kJ_per_mol": 4.1, "entropy_at_298_K_J_per_mol_K": 245, "strongest_harmonic_infrared_bands_[cm⁻¹,km/mol]": [[683, 52]], "atoms_Å": "Hf 0.000 0.000 0.000; F 0.005 0.655 1.730"}}, {"species": "Hf", "name": "hafnium atom", "formula": "Hf", "spin": "triplet", "⟨S²⟩_in_ωB97M-V": 2.003, "spins_tried": ["singlet", "triplet", "quintet"], "electronic_energies_of_other_low_spins_over_this_one_kJ_per_mol": {"broken-symmetry singlet (a mixture of spins, with ⟨S²⟩ = 1.00 in ωB97M-V)": {"ωB97M-V": 28.6, "PBE0-D3(BJ)": 30.5, "r²SCAN-D4": 19.1, "ωB97M(2)": 29.6}}, "in_PBE0-D3(BJ)": {"centre's_intrinsic_spin_population": 2.0, "dipole_moment_D": 0.0, "highest_filled_level_eV": -4.44, "orbital_gap_eV": 2.96, "zero_point_energy_kJ_per_mol": 0.0, "entropy_at_298_K_J_per_mol_K": 187, "atoms_Å": "Hf 0.000 0.000 0.000"}}, {"species": "F", "name": "fluorine atom", "formula": "F", "smiles": "[F]", "spin": "doublet", "⟨S²⟩_in_ωB97M-V": 0.752}], "notes_on_the_results": {"doubts": ["The DFT code warned of HfF in r²SCAN-D4 (unstable start), so that method's value is less sure."]}, "run_times": ["search over shapes, conformers and spins, with the learned potential OrbMol-v2 (2 atoms): 13 s on 4 vCPUs (AMD EPYC).", "PBE0-D3(BJ) relaxations and vibrations, in the DFT code, 3 runs (1 to 2 atoms): 4 to 265 s each on 4 vCPUs (AMD EPYC, Intel Xeon).", "single points in four functionals, with PBE0's charges and bond orders, in the DFT code, 4 runs (1 to 2 atoms): 3 to 127 s each on 4 vCPUs (AMD EPYC).", "PBE0 single points without and with spin–orbit coupling, in the DFT code, 3 runs (1 to 2 atoms): 3 to 24 s each on 4 vCPUs (AMD EPYC).", "CCSD(T) in a triple-zeta basis, and MP2 in a quadruple-zeta one, in the DFT code, 3 runs (1 to 2 atoms): 4 to 37 s each on 4 vCPUs (AMD EPYC).", "PBE0-D3(BJ) single points of the two unrelaxed fragments, in the DFT code (1 atoms): 16 s on 4 vCPUs (AMD EPYC)."]}